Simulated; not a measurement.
{"formula": "MgMn2(PO4)2", "space_group": "Amm2", "property": "magnetic ground state among collinear orders", "method": {"name": "r²SCAN+U (U = 1.7 eV on Mn)", "program": "dft", "known_error": "On oxides and halides with a U in our tests, it told rightly whether a magnet has a net moment or is an antiferromagnet in 158 of 184, missed measured ordered moments by 0.3 μB on average, and gave an order to 10 of 11 that really have none. Its competing phases and elements may have used any of our builds. Put on one zero, their energies agreed within 0.13 meV per atom in nine of ten, but about one magnetic run in fifty ended in another state."}, "notes": ["The moments are spins alone, and a site's is that within a sphere whose radius is about 0.4 of its atom's shortest bond.", "In our tests on oxides of divalent Mn or Ni, the gap in r²SCAN with a U was mostly too narrow, by up to 1.8 eV."], "caution": "Some of these results are doubtful; see the notes after them.", "values": {"magnetic_order": "antiferromagnetic", "kind_of_order_is_decided_in_this_method": true, "net_moment_μB_per_formula_unit": 0.0, "site_moments_μB": {"Mn": [4.17, -4.17]}, "list_of_orders": [{"order": "the ground state's order (spins opposed in all of the Mn–Mn pairs at 2.98 Å, all at 3.40 Å and none at 5.02 Å)", "energy_meV_per_magnetic_atom": -17.7}, {"order": "spins opposed in all of the Mn–Mn pairs at 2.98 Å, all at 3.40 Å and half at 5.02 Å", "energy_meV_per_magnetic_atom": -17.1}, {"order": "spins opposed in all of the Mn–Mn pairs at 2.98 Å, none at 3.40 Å and half at 5.02 Å", "energy_meV_per_magnetic_atom": -16.5}, {"order": "spins opposed in all of the Mn–Mn pairs at 2.98 Å, none at 3.40 Å and none at 5.02 Å", "energy_meV_per_magnetic_atom": -15.2}, {"order": "parallel spins", "energy_meV_per_magnetic_atom": 0}]}, "structure": {"cell": {"a": 6.361, "b": 5.572, "c": 8.35}, "sites": [["Mg", "2a", 0, 0, 0], ["Mn", "4c", 0.268, 0, 0.3364], ["P", "2a", 0, 0, 0.6782], ["P", "2b", 0.5, 0, 0.9716], ["O", "4c", 0.1957, 0, 0.5775], ["O", "4c", 0.2977, 0, 0.0763], ["O", "4d", 0, 0.2204, 0.7988], ["O", "4e", 0.5, 0.227, 0.8671]], "relaxed_in": "r²SCAN+U (U = 1.7 eV on Mn)", "starting_structure": "a calculated one from the Materials Project"}, "ground_state": {"method": "r²SCAN+U", "program": "dft", "energy_above_hull_meV_per_atom": 80}, "notes_on_the_results": {"notes": ["By their coarse meshes of k-points, the list's energies can be several meV off.", "Another structure of this formula, one from the Materials Project in space group P-1, lies 47 meV per atom below the crystal.", "Spins are opposed in all of the Mn–Mn pairs at 2.95 Å and in all at 3.41 Å. The spins form alternating (100) layers, 3.0 to 3.4 Å apart.", "This is the lowest state found from 12 collinear starts. The list's distances and energies, per Mn, are from rougher runs with fewer k-points, on the structure relaxed from parallel spins. With the two compared states relaxed and with the full k-points, this state lies 18.8 meV per Mn below parallel spins. The list leaves out further states, from −15.0 up."]}}